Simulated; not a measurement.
{"formula": "CsPu2F7", "space_group": "Cmmm", "property": "altermagnetism and spin splitting", "method": {"name": "r²SCAN+U (U = 1 eV on Pu)", "program": "dft", "known_error": "Its classing of a given order agreed with a second analysis for all 137 antiferromagnets in our tests, so it is as sure as the calculated order and structure."}, "notes": ["The values leave out spin–orbit coupling.", "The remaining notes are on the crystal's structure and ground state.", "The moments on plutonium are the spins alone, without the orbital moment, which opposes the spin and is usually as large or larger. The real moments on plutonium, and their order, may be quite different, or they may vanish. With five 5f electrons plutonium's real moment is about 1 μB at most, and with six it is zero, so a larger spin here doesn't mean a larger real moment.", "With spin–orbit coupling a gap in r²SCAN+U is usually too narrow, so it needn't be nearer the real one than the gap without.", "r²SCAN+U can choose the wrong magnetic order, or give one to a crystal that really has none."], "structure": {"cell": {"a": 7.357, "b": 12.15, "c": 4.58}, "sites": [["Cs", "2a", 0, 0, 0], ["Pu", "4j", 0, 0.3095, 0.5], ["F", "2c", 0.5, 0, 0.5], ["F", "4i", 0, 0.2987, 0], ["F", "8q", 0.1867, 0.1484, 0.5]], "relaxed_in": "r²SCAN+U (U = 1 eV on Pu)", "starting_structure": "a calculated one from the Alexandria database"}, "values": {"is_altermagnet": false, "largest_spin_moment_within_a_sphere_μB": 4.4}, "ground_state": {"method": "r²SCAN+U", "program": "dft", "energy_above_hull_meV_per_atom": 51, "magnetic_order": "antiferromagnetic"}, "notes_on_the_results": {"notes": ["In the calculated order, spins are opposed in all of the Pu–Pu pairs at 3.95 Å and in all at 4.58 Å. The real crystal's pattern can be another.", "It isn't an altermagnet, since a translation takes one spin's atoms to the other's, which makes the two spins' bands the same at every k-point. None of the orders that were searched is one."]}}